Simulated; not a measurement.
{"formula": "K2FeC4O4", "space_group": "Fddd", "property": "magnetic ground state among collinear orders", "method": {"name": "r²SCAN", "program": "dft", "known_error": "On insulators without a U in our tests, it told rightly whether a magnet has a net moment or is an antiferromagnet in 124 of 135, missed measured ordered moments by 0.4 μB on average, and gave an order to 9 of 22 that really have none. Its competing phases and elements may have used any of our builds. Put on one zero, their energies agreed within 0.13 meV per atom in nine of ten, but about one magnetic run in fifty ended in another state."}, "notes": ["The gap in r²SCAN is typically 20 to 30% too narrow, by our tests."], "values": {"magnetic_order": "none", "kind_of_order_is_decided_in_this_method": true, "net_moment_μB_per_formula_unit": 0.0}, "structure": {"origin_choice": 2, "cell": {"a": 5.538, "b": 11.521, "c": 22.958}, "sites": [["K", "16g", 0.125, 0.125, 0.4483], ["Fe", "8a", 0.125, 0.125, 0.125], ["C", "32h", 0.0739, 0.3009, 0.3305], ["O", "32h", 0.0327, 0.2552, 0.9501]], "relaxed_in": "r²SCAN", "starting_structure": "a measured one from the Crystallography Open Database"}, "ground_state": {"method": "r²SCAN", "program": "dft", "energy_above_hull_meV_per_atom": 330}, "notes_on_the_results": {"notes": ["No moments survive from a start with parallel spins."]}}